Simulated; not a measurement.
{"series": "The ions of ReOₙCl, in the gas", "what_changes": "the number of O ligands, n", "about": "These values are gathered from the members' own records, and the series may have further members that aren't given here. A pair of members is compared in the methods that have both. The methods disagree on it if two put it in opposite orders, each by more than any stated margin, and it's otherwise too close to tell if one is within that margin. Signs are counted likewise. A percentage is null where the mean size is within the margin. Agreement between methods doesn't show that they're right.", "quantities": [{"quantity": "the vertical ionisation energy, in eV", "methods_and_checks": ["Single points in PySCF, in a triple-zeta basis with diffuse functions (quadruple zeta for CCSD(T)), on ωB97X-D3(BJ) structures, with a shared spin–orbit shift and, unless the value is vertical, zero-point energy. A member may never have been made. The check that follows covers only the members that are marked as within it. On 24 measured vertical ionisation energies of transition metals' compounds (d⁰ and d¹⁰ halides and oxides, metallocenes and two carbonyls), ωB97M-V is off by a mean of 0.22 eV (2.3%), which passes the limit of 5% that was set beforehand, as do its trends."], "members": [{"member": "ReCl", "note": "The methods disagree on the spin of ReCl: in CCSD(T) the septet, at the anion's structure, is 0.11 eV below the relaxed quintet that is given, in electronic energy. The methods disagree on the spin of ReCl: the septet is lower in PBE0-D3(BJ) and r²SCAN-D4, by up to 0.31 eV. The relaxed ReCl is taken as the quintet in every method. The spin–orbit shift, which is only rough for a transition metal's ions, is 0.30 eV for this value.", "ωB97M-V": 8.15, "PBE0-D3(BJ)": 7.77, "r²SCAN-D4": 7.68, "B2GP-PLYP-D3(BJ)": 7.97, "CCSD(T)": 7.93}, {"member": "ReOCl", "ωB97M-V": 9.14, "PBE0-D3(BJ)": 8.93, "r²SCAN-D4": 8.87, "B2GP-PLYP-D3(BJ)": 9.12, "CCSD(T)": 8.97}, {"member": "ReO2Cl", "note": "In the reference determinant of B2GP-PLYP-D3(BJ), ReO2Cl⁺ at the neutral's structure is a mixture of spins (⟨S²⟩ is 1.11, against 0.75 for a pure doublet), which makes B2GP-PLYP-D3(BJ) less sure.", "ωB97M-V": 10.08, "PBE0-D3(BJ)": 9.88, "r²SCAN-D4": 9.71, "B2GP-PLYP-D3(BJ)": 10.39, "CCSD(T)": 9.91}, {"member": "ReO3Cl", "note": "In the reference determinant of B2GP-PLYP-D3(BJ), ReO3Cl⁺ at the neutral's structure is a mixture of spins (⟨S²⟩ is 0.97, against 0.75 for a pure doublet), which makes B2GP-PLYP-D3(BJ) less sure.", "ωB97M-V": 12.3, "PBE0-D3(BJ)": 12.12, "r²SCAN-D4": 11.96, "B2GP-PLYP-D3(BJ)": 12.7, "CCSD(T)": 12.36}], "agreement": {"margin": 0.05, "all methods": {"on_each_member's_sign": {"agree": 4, "disagree": 0}, "on_each_pair's_order": {"agree": 6, "disagree": 0}}, "PBE0-D3(BJ) against ωB97M-V": {"on_each_member's_sign": {"agree": 4, "disagree": 0}, "on_each_pair's_order": {"agree": 6, "disagree": 0}, "mean_difference": -0.243, "mean_absolute_difference_as_percent_of_the_mean_size": 2.4, "mean_absolute_difference_in_changes_between_members_as_percent_of_their_mean_size": 4.6}, "r²SCAN-D4 against ωB97M-V": {"on_each_member's_sign": {"agree": 4, "disagree": 0}, "on_each_pair's_order": {"agree": 6, "disagree": 0}, "mean_difference": -0.363, "mean_absolute_difference_as_percent_of_the_mean_size": 3.7, "mean_absolute_difference_in_changes_between_members_as_percent_of_their_mean_size": 4.7}, "B2GP-PLYP-D3(BJ) against ωB97M-V": {"on_each_member's_sign": {"agree": 4, "disagree": 0}, "on_each_pair's_order": {"agree": 6, "disagree": 0}, "mean_difference": 0.127, "mean_absolute_difference_as_percent_of_the_mean_size": 2.3, "mean_absolute_difference_in_changes_between_members_as_percent_of_their_mean_size": 15.5}, "CCSD(T) against ωB97M-V": {"on_each_member's_sign": {"agree": 4, "disagree": 0}, "on_each_pair's_order": {"agree": 6, "disagree": 0}, "mean_difference": -0.125, "mean_absolute_difference_as_percent_of_the_mean_size": 1.6, "mean_absolute_difference_in_changes_between_members_as_percent_of_their_mean_size": 6.3}}}, {"quantity": "the adiabatic ionisation energy, in eV", "methods_and_checks": ["Single points in PySCF, in a triple-zeta basis with diffuse functions (quadruple zeta for CCSD(T)), on ωB97X-D3(BJ) structures, with a shared spin–orbit shift and, unless the value is vertical, zero-point energy. A member may never have been made. Each ion has the lowest form that any start reached. Other isomers weren't searched for, and may lie lower. The check that follows covers only the members that are marked as within it. On 23 measured adiabatic ionisation energies of transition metals' compounds (small oxides, carbonyls, Cp compounds and three monofluorides), ωB97M-V is off by a mean of 0.22 eV (2.9%), which passes the limit of 5% that was set beforehand, as do its trends."], "members": [{"member": "ReCl", "note": "The methods disagree on the spin of ReCl: in CCSD(T) the septet, at the anion's structure, is 0.11 eV below the relaxed quintet that is given, in electronic energy. The methods disagree on the spin of ReCl: the septet is lower in PBE0-D3(BJ) and r²SCAN-D4, by up to 0.31 eV. The relaxed ReCl is taken as the quintet in every method. The spin–orbit shift, which is only rough for a transition metal's ions, is 0.29 eV for this value.", "ωB97M-V": 8.14, "PBE0-D3(BJ)": 7.75, "r²SCAN-D4": 7.66, "B2GP-PLYP-D3(BJ)": 7.96, "CCSD(T)": 7.92}, {"member": "ReOCl", "ωB97M-V": 9.1, "PBE0-D3(BJ)": 8.89, "r²SCAN-D4": 8.84, "B2GP-PLYP-D3(BJ)": 9.06, "CCSD(T)": 8.97}, {"member": "ReO2Cl", "ωB97M-V": 9.93, "PBE0-D3(BJ)": 9.7, "r²SCAN-D4": 9.54, "B2GP-PLYP-D3(BJ)": 9.72, "CCSD(T)": 9.8}, {"member": "ReO3Cl", "ωB97M-V": 11.95, "PBE0-D3(BJ)": 11.83, "r²SCAN-D4": 11.75, "B2GP-PLYP-D3(BJ)": 12.07, "CCSD(T)": 12.02}], "agreement": {"margin": 0.05, "all methods": {"on_each_member's_sign": {"agree": 4, "disagree": 0}, "on_each_pair's_order": {"agree": 6, "disagree": 0}}, "PBE0-D3(BJ) against ωB97M-V": {"on_each_member's_sign": {"agree": 4, "disagree": 0}, "on_each_pair's_order": {"agree": 6, "disagree": 0}, "mean_difference": -0.237, "mean_absolute_difference_as_percent_of_the_mean_size": 2.4, "mean_absolute_difference_in_changes_between_members_as_percent_of_their_mean_size": 6.8}, "r²SCAN-D4 against ωB97M-V": {"on_each_member's_sign": {"agree": 4, "disagree": 0}, "on_each_pair's_order": {"agree": 6, "disagree": 0}, "mean_difference": -0.333, "mean_absolute_difference_as_percent_of_the_mean_size": 3.4, "mean_absolute_difference_in_changes_between_members_as_percent_of_their_mean_size": 7.9}, "B2GP-PLYP-D3(BJ) against ωB97M-V": {"on_each_member's_sign": {"agree": 4, "disagree": 0}, "on_each_pair's_order": {"agree": 6, "disagree": 0}, "mean_difference": -0.0775, "mean_absolute_difference_as_percent_of_the_mean_size": 1.4, "mean_absolute_difference_in_changes_between_members_as_percent_of_their_mean_size": 9.2}, "CCSD(T) against ωB97M-V": {"on_each_member's_sign": {"agree": 4, "disagree": 0}, "on_each_pair's_order": {"agree": 6, "disagree": 0}, "mean_difference": -0.102, "mean_absolute_difference_as_percent_of_the_mean_size": 1.4, "mean_absolute_difference_in_changes_between_members_as_percent_of_their_mean_size": 7.1}}}, {"quantity": "the adiabatic electron affinity, in eV", "methods_and_checks": ["Single points in PySCF, in a triple-zeta basis with diffuse functions (quadruple zeta for CCSD(T)), on ωB97X-D3(BJ) structures, with a shared spin–orbit shift and, unless the value is vertical, zero-point energy. A member may never have been made. Each ion has the lowest form that any start reached. Other isomers weren't searched for, and may lie lower. The check that follows covers only the members that are marked as within it. On 36 measured adiabatic electron affinities of transition metals' compounds (mostly oxides and carbonyls, with only two halides), ωB97M-V is off by a mean of 0.20 eV (9.8%), which passes the limit of 12% that was set beforehand, as do its trends."], "members": [{"member": "ReCl", "note": "The methods disagree on the spin of ReCl: in CCSD(T) the septet, at the anion's structure, is 0.11 eV below the relaxed quintet that is given, in electronic energy. The methods disagree on the spin of ReCl: the septet is lower in PBE0-D3(BJ) and r²SCAN-D4, by up to 0.31 eV. The relaxed ReCl is taken as the quintet in every method. The spin–orbit shift, which is only rough for a transition metal's ions, is 0.30 eV for this value. Its own record has more doubts.", "ωB97M-V": 1.55, "PBE0-D3(BJ)": 1.55, "r²SCAN-D4": 1.59, "B2GP-PLYP-D3(BJ)": 1.55, "CCSD(T)": 1.72}, {"member": "ReOCl", "ωB97M-V": 2.13, "PBE0-D3(BJ)": 1.99, "r²SCAN-D4": 1.94, "B2GP-PLYP-D3(BJ)": 2.14, "CCSD(T)": 2.22}, {"member": "ReO2Cl", "ωB97M-V": 2.53, "PBE0-D3(BJ)": 2.46, "r²SCAN-D4": 2.38, "B2GP-PLYP-D3(BJ)": 2.29, "CCSD(T)": 2.39}, {"member": "ReO3Cl", "ωB97M-V": 2.08, "PBE0-D3(BJ)": 1.92, "r²SCAN-D4": 1.76, "B2GP-PLYP-D3(BJ)": 1.68, "CCSD(T)": 1.85}], "agreement": {"margin": 0.05, "all methods": {"on_each_member's_sign": {"agree": 4, "disagree": 0}, "on_each_pair's_order": {"agree": 5, "disagree": 0, "too_close_to_tell": 1}}, "PBE0-D3(BJ) against ωB97M-V": {"on_each_member's_sign": {"agree": 4, "disagree": 0}, "on_each_pair's_order": {"agree": 5, "disagree": 0, "too_close_to_tell": 1}, "mean_difference": -0.0925, "mean_absolute_difference_as_percent_of_the_mean_size": 4.5, "mean_absolute_difference_in_changes_between_members_as_percent_of_their_mean_size": 18.4}, "r²SCAN-D4 against ωB97M-V": {"on_each_member's_sign": {"agree": 4, "disagree": 0}, "on_each_pair's_order": {"agree": 5, "disagree": 0, "too_close_to_tell": 1}, "mean_difference": -0.155, "mean_absolute_difference_as_percent_of_the_mean_size": 8.4, "mean_absolute_difference_in_changes_between_members_as_percent_of_their_mean_size": 37.5}, "B2GP-PLYP-D3(BJ) against ωB97M-V": {"on_each_member's_sign": {"agree": 4, "disagree": 0}, "on_each_pair's_order": {"agree": 5, "disagree": 0, "too_close_to_tell": 1}, "mean_difference": -0.157, "mean_absolute_difference_as_percent_of_the_mean_size": 7.8, "mean_absolute_difference_in_changes_between_members_as_percent_of_their_mean_size": 49.2}, "CCSD(T) against ωB97M-V": {"on_each_member's_sign": {"agree": 4, "disagree": 0}, "on_each_pair's_order": {"agree": 5, "disagree": 0, "too_close_to_tell": 1}, "mean_difference": -0.0275, "mean_absolute_difference_as_percent_of_the_mean_size": 7.6, "mean_absolute_difference_in_changes_between_members_as_percent_of_their_mean_size": 47.8}}}, {"quantity": "the peak of the total cross section for ionisation by electrons, in Å²", "methods_and_checks": ["The binary-encounter-Bethe (BEB) model, on PySCF's Hartree–Fock orbitals with its threshold moved to DFT's ionisation energy, or on G₀W₀'s levels from ωB97X-D3(BJ). Both have core potentials beyond Ne. On 1 measured peak cross section of a transition metal's compound, BEB on Hartree–Fock's levels is off by 0.30 Å² (2.0%), but that is too few to judge."], "members": [{"member": "ReCl", "note": "The methods disagree on the spin of ReCl: in CCSD(T) the septet, at the anion's structure, is 0.11 eV below the relaxed quintet that is given, in electronic energy. The methods disagree on the spin of ReCl: the septet is lower in PBE0-D3(BJ) and r²SCAN-D4, by up to 0.31 eV. The relaxed ReCl is taken as the quintet in every method.", "BEB on Hartree–Fock's levels": 8.42, "BEB on G₀W₀'s levels": 10.5}, {"member": "ReOCl", "BEB on Hartree–Fock's levels": 8.9, "BEB on G₀W₀'s levels": 10.5}, {"member": "ReO2Cl", "BEB on Hartree–Fock's levels": 9.21, "BEB on G₀W₀'s levels": 10.7}, {"member": "ReO3Cl", "BEB on Hartree–Fock's levels": 9.69, "BEB on G₀W₀'s levels": 11.5}], "agreement": {"BEB on G₀W₀'s levels against BEB on Hartree–Fock's levels": {"on_each_member's_sign": {"agree": 4, "disagree": 0}, "on_each_pair's_order": {"agree": 5, "disagree": 0, "too_close_to_tell": 1}, "mean_difference": 1.74, "mean_absolute_difference_as_percent_of_the_mean_size": 19.3, "mean_absolute_difference_in_changes_between_members_as_percent_of_their_mean_size": 48.1}}}, {"quantity": "the mean static electronic polarisability, in Å³", "methods_and_checks": ["ωB97M-V without its VV10 term, in PySCF, with all electrons in x2c-TZVPPall and diffuse functions. The polarisability is the electronic part alone, from the dipole in small static fields. The check that follows covers only the members that are marked as within it. On 16 measured polarisabilities (of hydrides, halides, three metallocenes and OsO4), ωB97M-V is off by a mean of 0.31 Å³ (3.6%), which passes the limit of 6% that was set beforehand, as do its trends."], "members": [{"member": "ReCl", "note": "The methods disagree on the spin of ReCl: in CCSD(T) the septet, at the anion's structure, is 0.11 eV below the relaxed quintet that is given, in electronic energy. The methods disagree on the spin of ReCl: the septet is lower in PBE0-D3(BJ) and r²SCAN-D4, by up to 0.31 eV. The relaxed ReCl is taken as the quintet in every method.", "ωB97M-V": 10.7}, {"member": "ReOCl", "ωB97M-V": 9.12}, {"member": "ReO2Cl", "ωB97M-V": 8.47}, {"member": "ReO3Cl", "ωB97M-V": 8.77}]}]}